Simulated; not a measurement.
{"formula": "La2GeS5", "space_group": "P2_1/c", "property": "refractive index and optical absorption", "method": {"name": "r²SCAN by independent particles, moved to HSE06's gap, without excitons, local fields, phonons or spin–orbit coupling", "program": "dft", "known_error": "In our tests on 54 crystals with direct gaps over 1.2 eV, it missed the refractive index measured below the gap by 3% on average, while Abbe numbers were about a quarter too high, and absorption near the edge was often only half the measured."}, "notes": ["r²SCAN misplaces the f levels of La, so the transitions from or to them are unreliable.", "The onsets share the error of HSE06's gap. In our tests on 150 semiconductors to which it gave 1 to 4 eV, HSE06 missed the measured gap by 0.3 eV on average, and was up to about 1 eV too narrow in ionic ones.", "The remaining notes are on the crystal's structure and ground state.", "The gap in r²SCAN is typically 20 to 30% too narrow, by our tests."], "caution": "The crystal's structure or ground state is in some doubt; see the notes after the results.", "structure": {"cell": {"a": 7.697, "b": 12.791, "c": 7.961, "beta": 101.33}, "sites": [["La", "4e", 0.1594, 0.1667, 0.1333], ["La", "4e", 0.2394, 0.5933, 0.0423], ["Ge", "4e", 0.338, 0.6166, 0.5921], ["S", "4e", 0.1297, 0.7054, 0.6966], ["S", "4e", 0.1365, 0.1206, 0.4979], ["S", "4e", 0.1713, 0.5272, 0.3823], ["S", "4e", 0.4198, 0.0068, 0.2827], ["S", "4e", 0.4641, 0.2319, 0.9511]], "relaxed_in": "r²SCAN", "starting_structure": "a measured one from the Crystallography Open Database"}, "values": {"refractive_index_at_long_wavelengths": 2.51, "electronic_permittivity": 6.3, "refractive_index_at_589_nm": 2.66, "refractive_index_at_589_nm_by_polarisation": {"nearly perpendicular to the ab plane": 2.58, "at 8° from a": 2.68, "along b": 2.71}, "birefringence_at_long_wavelengths": 0.102, "birefringence_at_589_nm": 0.125, "abbe_number": 13, "onset_of_direct_absorption_at_1_per_μm_eV": 3.24, "onset_above_band_gap_eV": 0.23, "onset_of_direct_absorption_at_10_per_μm_eV": 3.7, "direct_absorption_at_589_nm_per_μm": 0, "efficiency_of_an_ideal_solar_cell_0.5_μm_thick_by_direct_absorption_percent": 2.4}, "ground_state": {"method": "r²SCAN", "program": "dft", "energy_above_hull_meV_per_atom": 0, "magnetic_order": "none"}, "notes_on_the_results": {"notes": ["Every transition is moved up by 0.65 eV, which makes the least direct gap 3.18 eV, as in HSE06. The band gap in HSE06 is 3.02 eV, and without phonons nothing is absorbed between the two.", "The transition across r²SCAN's least direct gap, at Γ, is forbidden or nearly so: its Kane energy 2|p|²/m is under 0.01 eV. The first transition at that point whose mean Kane energy is 1 eV or more lies 0.80 eV higher.", "Some polarisation reaches 1 per μm at 3.19 eV, and at 3.34 eV all of them do, a spread of 0.14 eV. The first polarisation lies at 29° from a and the last at 29° from c, 79° apart.", "Up to 10 eV, the mean ε₂, smoothed, has a peak of 9.7 at 6.9 eV.", "Sunlight (AM1.5G) offers 1.8 mA/cm² above the band gap of 3.02 eV, of which a film 500 nm thick on a mirror, with no reflection at its front, absorbs 1.0 by direct transitions. With only the radiative loss of a perfect absorber with that gap, a film's efficiency would be 2.4%.", "The remaining notes are on the crystal's structure and ground state.", "Learned potentials relaxed some other structures of this formula and put them higher, and DFT didn't calculate them, so one may still be lower."]}, "run_times": {"this_property": ["HSE06 single point with band energies (32 atoms, 12 k-points, bands at 5 k-points): 45 s on 32 vCPUs (AMD EPYC).", "r²SCAN single point with independent-particle optics, 2 runs (32 atoms, 36 k-points): 35 s (1 k-point for the optics, 159 empty bands) and 16 min (237 empty bands) on 16 vCPUs (AMD EPYC).", "Together these used 4.9 vCPU-hours."]}}